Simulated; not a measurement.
{"formula": "Zr5Pb3Ge", "space_group": "P6_3/mcm", "property": "plasma frequency and Fermi velocity", "method": {"name": "r²SCAN", "program": "The DFT code and BoltzTraP2 26.3.1", "known_error": "In our tests on 28 metals, its plasma frequencies missed the measured ones by 13% in the median and were mostly too high, most of all in the magnets Fe and FeSn, at 1.7 and 2.6 times the measured."}, "notes": ["BoltzTraP2 interpolated the bands from 768 irreducible k-points. The sums over the Fermi surface are at 300 K, without spin–orbit coupling. The plasma frequency is Drude's, unscreened. All electrons are taken to have one mean free path λ, which isn't calculated. Correlations that make electrons heavier are left out."], "structure": {"cell": {"a": 8.802, "c": 5.958}, "sites": [["Zr", "4d", "1/3", "2/3", 0], ["Zr", "6g", 0.2597, 0, 0.25], ["Pb", "6g", 0.6071, 0, 0.25], ["Ge", "2b", 0, 0, 0]], "relaxed_in": "r²SCAN", "starting_structure": "a calculated one from the Open Quantum Materials Database"}, "values": {"plasma_frequency_eV": 2.7, "rms_fermi_velocity_1e5_m_per_s": 3.3, "resistivity_times_mean_free_path_1e-16_ohm_m2": 23.8, "lowest_plasma_frequency_eV": 2.18, "highest_plasma_frequency_eV": 3.5, "resistivity_times_mean_free_path_along_best_axis_1e-16_ohm_m2": 15.5, "resistivity_times_mean_free_path_along_worst_axis_1e-16_ohm_m2": 32.6}, "ground_state": {"method": "r²SCAN", "program": "dft", "energy_above_hull_meV_per_atom": 0, "magnetic_order": "none"}, "notes_on_the_results": {"notes": ["The plasma frequency is 2.18 eV in the ab plane and 3.50 along c, with a root mean square of 2.70. On their own k-mesh, these sums have 0.57 states per eV and atom at the Fermi level.", "The resistivity times λ is 32.6 × 10⁻¹⁶ Ω m² in the ab plane and 15.5 along c, with a harmonic mean of 23.8."]}, "run_times": {"this_property": ["r²SCAN single point with band energies, 9 runs (18 atoms, 175 k-points): from 11 s (bands at 30 k-points) to 75 s (bands at 768 k-points) on 16 vCPUs (AMD EPYC), summing to 5.8 min.", "BoltzTraP2, band interpolation and Boltzmann transport, 5 runs (18 atoms, 9 bands): from 3 s (60 irreducible k-points) to 10 s (768 irreducible k-points) on 4 vCPUs (AMD EPYC), summing to 26 s.", "Together these used 94 vCPU-minutes."]}}